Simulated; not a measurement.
{"formula": "Sr2Pd5In4", "space_group": "Fmmm", "property": "relaxed structure and formation energy", "method": {"name": "r²SCAN", "program": "dft", "known_error": "On alloys and other crystals with few anions or none in our tests, it missed measured formation enthalpies by 0.05 eV per atom and volumes by 1.5% on average. Its competing phases and elements may have used any of our builds. Put on one zero, their energies agreed within 0.13 meV per atom in nine of ten, but about one magnetic run in fifty ended in another state."}, "notes": ["A learned potential took the relaxation's first steps, and DFT finished it. No distortion of lower symmetry was looked for, except any that an order of spins or orbitals brings, so the crystal may be unstable against one.", "The hull is built from a list of measured and predicted phases of these elements, in the same method. Most of those were relaxed by a learned potential and then loosely by DFT, which in a few left the potential's cell as it was.", "In our tests the cohesive energies of 22 transition metals missed by 0.4 eV per atom on average, and a compound carries its elements' errors in proportion.", "The states at the Fermi level are averaged over about 0.1 eV.", "A label such as Pd1 counts that element's sites, in the structure's order.", "The formation energy is relative to fcc Sr (ferromagnetic in r²SCAN, unlike the real metal; the moments lower that metal by about 8 meV per Sr atom), fcc Pd (ferromagnetic in r²SCAN, unlike the real metal; the moments lower that metal by about 10 meV per Pd atom) and tetragonal In.", "Our list of phases has no other structure of this formula, so none was compared."], "structure": {"cell": {"a": 6, "b": 10.127, "c": 16.483}, "sites": [["Sr", "8i", 0, 0, 0.3722], ["Pd", "4a", 0, 0, 0], ["Pd", "8e", 0.25, 0.25, 0], ["Pd", "8f", 0.25, 0.25, 0.25], ["In", "16m", 0, 0.1612, 0.1283]], "relaxed_in": "r²SCAN", "before_relaxation": {"source": "a calculated one from the Alexandria database", "space_group": "Fmmm", "cell": {"a": 6.028, "b": 10.183, "c": 16.724}, "sites": [["Sr", "8i", 0, 0, 0.3749], ["Pd", "4a", 0, 0, 0], ["Pd", "8e", 0.25, 0.25, 0], ["Pd", "8f", 0.25, 0.25, 0.25], ["In", "16m", 0, 0.16, 0.1288]]}}, "values": {"formation_energy_eV_per_atom": -0.653, "energy_above_hull_meV_per_atom": 62, "cohesive_energy_eV_per_atom": 3.72, "band_gap_eV": 0.0, "states_at_fermi_level_per_eV_per_atom": 0.36, "unenhanced_sommerfeld_coefficient_mJ_per_K2_per_mol_of_atoms": 0.84, "density_g_per_cm3": 7.74, "volume_Å3_per_atom": 22.76, "magnetic_order": "none", "dimensions_of_bonding": 3, "is_polar": false, "nearest_neighbours_Å": {"Pd–In": 2.66, "Sr–In": 3.42}, "neighbours": {"Sr": "6 In (4 at 3.42 and 2 at 3.43 Å), 10 Pd (4 at 3.57, 4 at 3.62 and 2 at 3.67 Å) and 1 Sr at 4.21 Å", "Pd1": "4 In at 2.67 Å, 4 Pd at 2.94 Å and 4 Sr at 3.67 Å [icosahedron]", "Pd2": "4 In at 2.74 Å, 4 Pd (2 at 2.94 and 2 at 3.00 Å) and 4 Sr at 3.62 Å", "Pd3": "4 In at 2.66 Å, 2 Pd at 3.00 Å and 4 Sr at 3.57 Å", "In": "5 Pd (2 at 2.66, 1 at 2.67 and 2 at 2.74 Å), 1 In at 3.27 Å and 3 Sr (2 at 3.42 and 1 at 3.43 Å)"}, "lowest_mixture_of_other_formulas": [{"formula": "SrPd3In2", "space_group": "P6mm", "share_of_atoms": 0.818, "formation_energy_eV_per_atom": -0.719, "structure_is_from": "our own calculations"}, {"formula": "SrPdIn2", "space_group": "Cmcm", "share_of_atoms": 0.182, "formation_energy_eV_per_atom": -0.697, "structure_is_from": "the Materials Project"}], "energy_above_that_mixture_meV_per_atom": 62}, "notes_on_the_results": {"notes": ["No lower state came from starting with parallel spins."]}, "run_times": {"relaxation_and_ground_state": ["The learned potential PET-MAD, first guess at the structure, which DFT may not use (11 atoms): 9 s on 4 vCPUs (Intel Xeon).", "r²SCAN single point, 5 runs (11 atoms): from 13 s (135 k-points, light settings) to 35 s (375 k-points) on 4 vCPUs (AMD EPYC), summing to 2.0 min.", "r²SCAN relaxation (11 atoms, 189 k-points, 5 steps): 16 s on 16 vCPUs (AMD EPYC).", "r²SCAN single point with band energies (11 atoms, 192 k-points, bands at 176 k-points): 19 s on 16 vCPUs (AMD EPYC).", "Together these used 18 vCPU-minutes."]}}